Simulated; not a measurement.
{"formula": "CuFe2InSe4", "space_group": "I-42m", "property": "piezoelectric response", "method": {"name": "r²SCAN+U (U = 2.5 eV on Fe), from the Berry phases and stresses of strained cells, the Born charges and the vibrations at Γ, at 0 K, with those charges from Berry phases, and with the electronic permittivity in PBEsol+U (U = 3.5 eV on Fe), in its magnetic order", "program": "dft", "known_error": "In our tests of r²SCAN on three crystals like wurtzite, d₃₃ was 2 to 20% from the measured one, and a soft crystal's coefficients, or those whose electrons' and atoms' parts largely cancel, can be much further off; none of those tests was on a magnet or was in r²SCAN+U."}, "notes": ["The coefficients are the independent ones of one domain, in Voigt's notation, with x along a and y in the plane of a and b. e is for a held strain, and d for a free crystal. Both change sign in the inverted crystal.", "The remaining notes are on the crystal's structure and ground state.", "r²SCAN's large moments can open a gap in a chalcogenide or pnictide of Fe, Co or Ni that is really a metal, as FeSe is, though a real gap may also be over twice as wide.", "r²SCAN can choose the wrong magnetic order, or give one to a crystal that really has none."], "caution": "Some of these results are doubtful; see the notes after them.", "values": {"largest_longitudinal_e_C_per_m2": 0.06, "largest_longitudinal_d_pC_per_N": 0.9, "largest_shear_d_pC_per_N": 1.6, "size_of_hydrostatic_d_pC_per_N": 0.0, "largest_longitudinal_g_mV_m_per_N": 8.4, "largest_thickness_coupling_k2_percent": 0.0, "largest_shear_thickness_coupling_k2_percent": 0.1, "largest_clamped_film_e31f_C_per_m2": 0.05, "largest_harvesting_figure_GPa": 0.02, "e_C_per_m2": {"e14": 0.05, "e36": 0.05}, "d_pC_per_N": {"d14": 1.5, "d36": 1.6}, "elastic_constants_GPa": {"C11": 72.9, "C12": 53.4, "C13": 51.1, "C33": 81.8, "C44": 31.5, "C66": 29.6}}, "structure": {"cell": {"a": 5.681, "c": 11.637}, "sites": [["Cu", "2a", 0, 0, 0], ["Fe", "4d", 0, 0.5, 0.25], ["In", "2b", 0, 0, 0.5], ["Se", "8i", 0.2344, 0.2344, 0.1293]], "relaxed_in": "r²SCAN", "starting_structure": "a calculated one from the Materials Project"}, "ground_state": {"method": "r²SCAN", "program": "dft", "energy_above_hull_meV_per_atom": 55, "magnetic_order": "antiferromagnetic"}, "notes_on_the_results": {"notes": ["Those differ slightly, which adds to the error of any difference between the runs, and can by itself fail a check.", "In r²SCAN the gap is under 0.3 eV, so the crystal was relaxed again in r²SCAN+U, with a U of 2.5 eV on Fe. These results are for that crystal, and the structure that is given is the one from which it began. The new cell is 2.9% larger, and its gap on the k-mesh is 1.09 eV.", "Perturbation theory here doesn't take r²SCAN with spin, so the electronic permittivity, on which k² and g rest in part, is PBEsol+U's. HSE06 gave no electronic permittivity. The response to a field didn't converge with the k-points of our usual mesh, and no finer one was run. So PBEsol stood in for HSE06, with a U of 3.5 eV on Fe. In our tests PBEsol+U's value was 8 to 34% above HSE06's in seven magnets, and 81% in one with a narrow gap, so it doesn't compare well with another crystal's in HSE06.", "The longitudinal e is largest in size along (x, y, z) = (0.58, 0.58, 0.58), at +0.06 C/m². Of that, −0.76 comes from the electrons with the atoms held, and +0.82 from the atoms' shifts.", "A plate's most nearly longitudinal thickness vibration has a coupling k² of under 0.1%, however the plate is cut. A shear thickness vibration's k² is up to 0.1%, with the normal along (x, y, z) = (0.70, 0.00, 0.71). Its motion is along (x, y, z) = (0.00, 1.00, 0.00), with an e of 0.05 C/m² in size and a stiffness at zero field of 30.6 GPa. The static permittivity along that normal is 12.0.", "In a film that its substrate holds in the plane, the transverse coefficient e₃₁,f, which is the charge on its faces for a stretch in the plane, is up to 0.05 C/m² in size, with the film's normal along (x, y, z) = (0.59, 0.59, 0.56). With that normal, e₃₁,f is −0.05 C/m² for any stretch in the plane. Of the −0.05, +0.69 comes from the electrons with the atoms held, and −0.74 from the atoms' shifts, to which the vibration at 203 cm⁻¹ (53% Se and 37% In, by kinetic energy) gives −0.39. The harvesting figure e₃₁,f²/ε is under 0.1 GPa.", "In size, the largest longitudinal d is 0.9 pC/N, along (x, y, z) = (0.58, 0.58, 0.58). The largest voltage coefficient g of a plate with electrodes on its faces, which is d over the free crystal's permittivity, both along its normal, is 8.4 mV m/N, along (x, y, z) = (0.57, 0.57, 0.59). The largest shear coefficient of any cut is 1.6 pC/N in size, with the field along c, and the shear in the plane normal to the field. The crystal isn't polar, so an equal pressure on all sides gives no polarisation.", "No total e here reaches 0.1 C/m², and two programs' values can differ by 0.02 C/m², so e and the figures that follow from it are rough.", "For comparison, the crystal was relaxed again and calculated wholly in PBEsol, with a U of 3.5 eV on Fe. Against the new cell's, its volume there is 2.9% smaller. Its gap on the k-mesh is then 0.78 eV. That gives a largest longitudinal e of 0.00 C/m² and d of 0.0 pC/N. That relaxation, and any run in PBEsol with phonons or Berry phases, count in this record's times, but not in its values."]}, "run_times": {"this_property": ["r²SCAN+U single point, 4 runs (8 atoms, spin-polarised): from 7 s (32 k-points, light settings) to 45 s (75 k-points) on 4 vCPUs (Intel Xeon), summing to 92 s.", "r²SCAN+U single point (8 atoms, 200 k-points, spin-polarised): 10 s on 16 vCPUs (AMD EPYC).", "r²SCAN+U search for the lowest filling of the orbitals, 2 runs (8 atoms, 16 k-points, spin-polarised, light settings): 6 to 57 s each on 4 vCPUs (Intel Xeon).", "r²SCAN+U relaxation (8 atoms, 75 k-points, spin-polarised, 5 steps): 35 s on 4 vCPUs (Intel Xeon Platinum 8488C).", "r²SCAN+U single point with band energies, 2 runs (8 atoms, 200 k-points, spin-polarised): 22 s (bands at 18 k-points) and 93 s (bands at 63 k-points) on 4 vCPUs (AMD EPYC).", "r²SCAN+U finite-difference Γ-point phonons with their ground state (8 atoms, 147 k-points, spin-polarised): 25 min on 4 vCPUs (Intel Xeon 6975P-C).", "r²SCAN+U single point with Berry-phase polarisation, 2 runs (8 atoms, 7×7×7 k-mesh, spin-polarised): 80 s to 2.0 min each on 16 vCPUs.", "r²SCAN+U single point with Berry-phase polarisation, 9 runs (8 atoms, 7×7×7 k-mesh, spin-polarised): 16 to 28 s each on one H100 GPU, summing to 3.4 min.", "HSE06 single point (8 atoms, 75 k-points, spin-polarised): 3.2 min on 16 vCPUs (Intel Xeon).", "HSE06 DFPT permittivity and Born charges with their ground state (8 atoms, 75 k-points, spin-polarised): 26 min on 32 vCPUs (AMD EPYC).", "PBEsol+U single point, 8 runs (8 atoms, spin-polarised): from 8 s (75 k-points) to 43 s (256 k-points) on 4 vCPUs, summing to 2.2 min.", "PBEsol+U single point (8 atoms, 200 k-points, spin-polarised): 4 s on one H100 GPU.", "PBEsol+U search for the lowest filling of the orbitals, 3 runs (8 atoms, 16 k-points, spin-polarised, light settings): 7 to 19 s each on 4 vCPUs, summing to 33 s.", "PBEsol+U single point with band energies, 4 runs (8 atoms, 200 k-points, spin-polarised): from 29 s (bands at 8 k-points) to 93 s (bands at 97 k-points) on 4 vCPUs, summing to 3.2 min.", "PBEsol+U DFPT permittivity and Born charges with their ground state, 2 runs (8 atoms, spin-polarised): 3.0 min (147 k-points, 320-point k-mesh for the field's response in a reduced basis) and 7.4 min (432 k-points, 1,008-point k-mesh for the field's response in a reduced basis) on one H100 GPU.", "PBEsol+U DFPT permittivity and Born charges with their ground state (8 atoms, 432 k-points, 1,536-point k-mesh for the field's response in a reduced basis, spin-polarised): 8.3 min on 32 vCPUs (AMD EPYC).", "r²SCAN+U single point with Berry-phase polarisation (8 atoms, 6×6×6 k-mesh, spin-polarised): 38 s on 4 vCPUs (AMD EPYC).", "r²SCAN+U single point with Berry-phase polarisation, 4 runs (8 atoms, 6×6×6 k-mesh, spin-polarised): 30 to 50 s each on 16 vCPUs (AMD EPYC), summing to 2.6 min.", "PBEsol+U relaxation (8 atoms, 5×5×5 k-mesh, spin-polarised, 5 steps): 18 s on 4 vCPUs (AMD EPYC 9R05).", "PBEsol+U DFPT Γ-point phonons, permittivity and Born charges with their ground state (8 atoms, 147 k-points, 320-point k-mesh for the field's response in a reduced basis, spin-polarised): 9.8 min on 16 vCPUs (Intel Xeon).", "PBEsol+U single point with Berry-phase polarisation (8 atoms, 8×8×8 k-mesh, spin-polarised): 43 s on 4 vCPUs (AMD EPYC).", "PBEsol+U single point with Berry-phase polarisation, 4 runs (8 atoms, 8×8×8 k-mesh, spin-polarised): 36 to 70 s each on 16 vCPUs (AMD EPYC), summing to 3.6 min.", "Together these used 27 vCPU-hours and 14 min of an H100."]}}